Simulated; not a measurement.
{"subject": "Diffusion of one Ag adatom on bare GaAs(110)", "series": ["Adatoms on bare GaAs(110), in which the adatom changes", "Ag adatoms on bare faces of compounds and semiconductors, in which the substrate changes"], "substrate": "The cell has Ga₃₀As₃₀ and one adatom, in 11.98 × 11.30 Å at 90°, and is 24.0 Å high. The slab was cut from the bulk crystal, with 5 atomic layers and a bare, relaxed back. The lowest 2 are held. Its lattice constants are r²SCAN+rVV10's. The clean slab was relaxed in each semilocal method, also from one random shake, which found nothing lower by over 0.02 eV.", "method": {"r²SCAN+rVV10": "Plane-wave PAW in the DFT code, with a cutoff of 450 eV (the middle of a smooth one), 2 × 2 k-points shifted off Γ, Gaussian smearing of 0.01 eV extrapolated to zero, and a dipole correction. Spin is collinear, with a free moment. Each site and saddle is converged to 0.03 eV/Å on DFT's own forces, and each saddle's DFT curvature along its path is negative or nearly zero, unless a doubt says otherwise. Forces had an SCF tolerance of 1e-6 eV an atom, which is looser than the default. Each energy had the default, and the program's search for lower electronic states.", "rev-vdW-DF2": "Converged in the same way in the same cell, with a cutoff of 420 eV. r²SCAN+rVV10's points didn't give its barriers, so it had a search of its own, from those paths.", "PBEsol": "Converged in the same way in the same cell, with a cutoff of 420 eV. r²SCAN+rVV10's points didn't give its barriers, so it had a search of its own, from those paths.", "HSE06+D3(BJ)": "Single points on r²SCAN+rVV10's structures, at 420 eV, with the search for lower electronic states. D3 has its published weights, under which its coefficients can jump along a path, so the barriers are HSE06's without it. Only each route's highest saddle was repeated.", "search": "The learned potential PET-MAD-S v1.6.0 and then PET-OMAD-S v1.0.0, corrected to this case's 60 r²SCAN+rVV10 points, proposed the structures. From 16 unlike places it found 2 sites and traced 3 paths between sites. Exchange with the surface's atoms isn't covered. Every energy here is DFT's, but which sites a saddle joins, and the stability of each point in other directions, rest on that corrected potential. One more round let routes stop at minima beneath the surface that lie above the lowest site, and gave no clearly lower route on the corrected potential.", "left_out": "The energies have no zero-point or thermal part, and no spin–orbit coupling. The cell is neutral, and the surface has no defects but those named."}, "known_errors": ["Against 87 measured barriers on flat faces, mostly of metals, r²SCAN+rVV10's median error is 26% (0.08 eV), more often too high than too low, which misses our mark of 20%. Between cases that share an adatom or a substrate and differ by over 0.1 eV, it has the right order in 169 of 186 pairs, with a mean error of 47% of the mean difference. The measurements have errors too, and those of different laboratories sometimes differ severalfold. Only 9 of them aren't on metals (Ge(001), Si(001), TiO2(110), graphene), and there the median error is 31% (0.09 eV), or 26% in PBEsol.", "Against 26 measured adsorption energies of metal atoms, nearly all on metals, r²SCAN+rVV10's median error is 26% (0.53 eV; always guessing the measured median gives 15%), and it binds too strongly in 21. That misses our mark of 10%.", "A harder search from other starts, begun on another potential, was made for 19 random cases of this sort (4 slower ones, on the less symmetric faces above all, had not ended, and may do worse). It changed 1 of 18 barriers by over 0.03 eV (+0.12 eV), and 3 more had a value in only one of the searches. Rearranged structures are only met by chance, and it met one over 0.1 eV below the usual search's lowest in 4 of those cases. In one its lowest site was 0.1 eV (3%) lower.", "Thicker or wider slabs of this sort weren't tried with an adatom."], "meanings": "An adsorption energy is from the clean slab and the free atom, and is negative where the atom binds. A barrier for hopping is the highest saddle on the lowest route that was found from the adatom's lowest site to a copy of it, less that site's energy. A structure counts as rearranged, and not as a site, if an atom of the slab has left its place, or if the adatom lies over 2 Å below where it would touch the slab from above (by covalent radii).", "doubts": ["Some of these results are doubtful; see the notes after them."], "energies_eV": {"barrier for hopping, in the easiest direction": {"r²SCAN+rVV10": 0.225, "rev-vdW-DF2": 0.159, "PBEsol": 0.089, "HSE06": 0.299}, "barrier for hopping, in any other direction": {"r²SCAN+rVV10": 0.879, "rev-vdW-DF2": 0.781, "PBEsol": 0.824, "HSE06": 0.729}, "adsorption energy": {"r²SCAN+rVV10": -1.871, "rev-vdW-DF2": -1.616, "PBEsol": -1.883, "HSE06+D3(BJ)": -1.744}}, "agreement_between_methods": ["The barrier for hopping spans 0.210 eV among these 4 methods, or 109% of their mean size.", "The adsorption energy spans 0.267 eV among these 4 methods, or 15% of their mean size.", "They agree on the sign of each energy that more than one of them gives."], "rates_per_second": {"about": "At 25, 100, 250 and 400 °C, for crossing one copy of that saddle from the site that its barrier counts from, by transition-state theory with no tunnelling or recrossing. Every method takes r²SCAN+rVV10's prefactors, which treat the adatom alone, on a held slab, as a quantum harmonic oscillator. The prefactors haven't been checked against measurements, and an error of 0.1 eV in a barrier changes a rate 49-fold at 25 °C and 5.6-fold at 400 °C.", "hopping, in the easiest direction": {"prefactor": "1.3e12, 1.3e12, 1.3e12, 1.3e12 (assumed to be that for hopping in any other direction, so these rates may be tenfold off or more)", "note": "The barrier is under 3 kT from 100 °C in PBEsol, and from 400 °C in rev-vdW-DF2. The motion is then no longer by separate hops, and the rate is only a scale.", "r²SCAN+rVV10": "2.1e8, 1.2e9, 8.9e9, 2.7e10", "rev-vdW-DF2": "2.7e9, 9.4e9, 3.9e10, 8.5e10", "PBEsol": "4.1e10, 8.3e10, 1.8e11, 2.8e11", "HSE06": "1.2e7, 1.2e8, 1.7e9, 7.6e9", "fastest_over_slowest": "3.5e3, 6.9e2, 1.1e2, 37"}, "hopping, in any other direction": {"prefactor": "1.3e12, 1.3e12, 1.3e12, 1.3e12 (from vibrations of 1.2, 2.0 and 3.0 THz at the site, and 2.1 and 2.7 THz across the saddle)", "r²SCAN+rVV10": "1.8e-3, 1.8e0, 4.5e3, 3.4e5", "rev-vdW-DF2": "8.3e-2, 3.7e1, 3.9e4, 1.9e6", "PBEsol": "1.6e-2, 9.8e0, 1.5e4, 8.9e5", "HSE06": "6.3e-1, 1.9e2, 1.2e5, 4.6e6", "fastest_over_slowest": "3.4e2, 1.1e2, 28, 13"}}, "routes_in_r²SCAN+rVV10": {"barrier for hopping, in the easiest direction": "The route runs along the [1-10] chains. On the corrected potential the route has 1 move, of 4.0 Å, and advances by (4.0, 0.0) Å.", "barrier for hopping, in any other direction": "The route runs across the [1-10] chains. On the corrected potential the route has 2 moves, of 3.0 and 3.1 Å, and advances by (0.0, 5.7) Å."}, "sites_and_saddles_in_r²SCAN+rVV10": {"lowest site": {"nearest_neighbours_A": "1 Ga at 2.61, 1 As at 2.77, 1 As at 2.78", "height_over_the_clean_slab's_outermost_atom_A": 0.72, "most_displaced_atom_of_the_slab": "Ga, by 0.43 Å", "adatom's_Bader_charge_e": 0.11, "adatom's_Hirshfeld_moment_muB": 0.28, "cell's_moment_muB": 1.0, "highest_filled_and_lowest_empty_level_at_the_sampled_k_points_from_the_vacuum_eV": {"r²SCAN+rVV10": [-4.81, -4.22], "HSE06+D3(BJ)": [-4.85, -3.98]}, "atoms_around_the_adatom_A": "Ag 0.00 0.00 0.00; Ga 0.01 2.40 -1.02; As -1.93 -1.83 -0.77; As 1.94 -1.83 -0.77; As 0.01 0.86 -2.98; Ga 0.00 -3.10 -1.44; Ga -1.96 -0.59 -2.94; Ga 1.97 -0.59 -2.94"}, "saddle of the hop in the easiest direction": {"energy_over_the_lowest_site_eV": 0.225, "nearest_neighbours_A": "1 As at 2.67, 2 Ga at 2.70, 1 As at 2.76, 1 Ga at 3.04", "height_over_the_clean_slab's_outermost_atom_A": 0.33, "most_displaced_atom_of_the_slab": "Ga, by 0.29 Å", "adatom's_Bader_charge_e": 0.14, "adatom's_Hirshfeld_moment_muB": 0.12, "cell's_moment_muB": 1.0, "highest_filled_and_lowest_empty_level_at_the_sampled_k_points_from_the_vacuum_eV": {"r²SCAN+rVV10": [-4.21, -3.91], "HSE06+D3(BJ)": [-4.14, -3.67]}, "adatom's_rough_share_of_the_motion_along_the_path": 0.27, "atoms_around_the_adatom_A": "Ag 0.00 0.00 0.00; As 0.00 -2.63 -0.42; Ga 2.08 1.52 -0.80; Ga -2.08 1.52 -0.80; As 0.00 2.75 -0.19; Ga 0.00 -1.49 -2.65; As -2.02 -0.09 -2.63; As 2.02 -0.09 -2.64"}, "saddle of the hop in another direction": {"energy_over_the_lowest_site_eV": 0.879, "nearest_neighbours_A": "2 As at 2.67, 1 Ga at 2.74", "height_over_the_clean_slab's_outermost_atom_A": 1.7, "most_displaced_atom_of_the_slab": "Ga, by 0.10 Å", "adatom's_Bader_charge_e": 0.12, "adatom's_Hirshfeld_moment_muB": 0.29, "cell's_moment_muB": 1.0, "highest_filled_and_lowest_empty_level_at_the_sampled_k_points_from_the_vacuum_eV": {"r²SCAN+rVV10": [-3.99, -3.69], "HSE06+D3(BJ)": [-3.88, -3.46]}, "adatom's_rough_share_of_the_motion_along_the_path": 0.91, "atoms_around_the_adatom_A": "Ag 0.00 0.00 0.00; As -2.01 -0.10 -1.76; As 2.01 -0.10 -1.76; Ga 0.00 -1.33 -2.40; Ga -2.01 1.18 -3.88; Ga 2.02 1.18 -3.88"}}, "in_the_other_searches": {"rev-vdW-DF2": {"lowest site": {"nearest_neighbours_A": "1 Ga at 2.63, 2 As at 2.78", "size_of_the_adatom's_moment_muB": 0.25}, "saddle of the easiest hop": {"nearest_neighbours_A": "1 As at 2.65, 2 Ga at 2.72, 1 As at 2.78, 1 Ga at 3.09", "size_of_the_adatom's_moment_muB": 0.1}}, "PBEsol": {"lowest site": {"nearest_neighbours_A": "1 Ga at 2.61, 2 As at 2.73, 1 As at 3.04", "size_of_the_adatom's_moment_muB": 0.25}, "saddle of the easiest hop": {"nearest_neighbours_A": "1 Ga at 2.55, 1 As at 2.59, 1 As at 2.98, 1 Ga at 3.02", "size_of_the_adatom's_moment_muB": 0.17}}}, "clean_surface": {"band_edges_on_a_Γ_centred_2x2_mesh_from_the_vacuum_eV": {"r²SCAN+rVV10": [-5.17, -4.16], "HSE06+D3(BJ)": [-5.33, -4.0]}, "the_same_at_the_k_points_of_the_adatom's_runs,_which_can_miss_the_edges": {"r²SCAN+rVV10": [-5.54, -3.85], "HSE06+D3(BJ)": [-5.7, -3.67]}}, "free_atom": {"moment_muB": {"r²SCAN+rVV10": 1.0, "rev-vdW-DF2": 1.0, "PBEsol": 1.0, "HSE06+D3(BJ)": 1.0}}, "notes_on_the_results": {"doubts": ["The separate search in PBEsol gave a lower barrier for hopping in the easiest direction. Its saddle isn't quite r²SCAN+rVV10's, so the difference may be a missed path's, and not the functional's."]}, "run_times": ["r²SCAN+rVV10 relaxation of a clean slab (60 atoms): 88 s on 16 vCPUs (AMD EPYC).", "search for sites and paths on the learned potential PET-MAD-S v1.6.0 (61 atoms): 235 s on 8 vCPUs (AMD EPYC).", "r²SCAN+rVV10 single points that steer the search in the DFT code, 13 runs (61 atoms): 11 to 25 s each on one H100.", "search for sites and paths on the learned potential PET-OMAD-S v1.0.0, corrected to the DFT points so far, 14 runs (61 atoms): 106 to 884 s each on 8 vCPUs (AMD EPYC, Intel Xeon).", "r²SCAN+rVV10 points that settle a minimum, and its search for lower states, in the DFT code (61 atoms): 31 s on one H100.", "r²SCAN+rVV10 points that settle a saddle, and its search for lower states, in the DFT code, 3 runs (61 atoms): 58 to 124 s each on one H100.", "r²SCAN+rVV10 single point of a clean slab, with the search for lower states, in the DFT code (60 atoms): 107 s on 16 vCPUs (AMD EPYC).", "r²SCAN+rVV10 states of a free atom in the DFT code (1 atoms): 28 s on 8 vCPUs (AMD EPYC).", "r²SCAN+rVV10 single point of a clean slab, for its band edges, in the DFT code (60 atoms): 7 s on one H200.", "r²SCAN+rVV10 single points for the adatom's vibrations in the DFT code, 2 runs (61 atoms): 24 s each on one H100.", "rev-vdW-DF2 relaxation of a clean slab, 2 runs (60 atoms): 38 to 86 s each on 16 vCPUs (AMD EPYC, Intel Xeon).", "rev-vdW-DF2 single point of a clean slab, with the search for lower states, in the DFT code (60 atoms): 60 s on 16 vCPUs (AMD EPYC).", "rev-vdW-DF2 states of a free atom in the DFT code (1 atoms): 23 s on 8 vCPUs (AMD EPYC).", "rev-vdW-DF2 points that settle a minimum, and its search for lower states, in the DFT code, 2 runs (61 atoms): 22 to 32 s each on one H100.", "rev-vdW-DF2 points that settle a saddle, and its search for lower states, in the DFT code, 8 runs (61 atoms): 33 to 85 s each on one H100.", "rev-vdW-DF2 single points that steer the search in the DFT code, 12 runs (61 atoms): 11 to 23 s each on one H100.", "PBEsol relaxation of a clean slab, 2 runs (60 atoms): 19 to 67 s each on 16 vCPUs (AMD EPYC, Intel Xeon).", "PBEsol single point of a clean slab, with the search for lower states, in the DFT code (60 atoms): 86 s on 16 vCPUs (Intel Xeon).", "PBEsol states of a free atom in the DFT code (1 atoms): 9 s on 8 vCPUs (AMD EPYC).", "PBEsol points that settle a minimum, and its search for lower states, in the DFT code, 2 runs (61 atoms): 25 to 53 s each on one H100.", "PBEsol points that settle a saddle, and its search for lower states, in the DFT code, 6 runs (61 atoms): 24 to 97 s each on one H100.", "PBEsol single points that steer the search in the DFT code, 6 runs (61 atoms): 11 to 18 s each on one H100.", "HSE06+D3(BJ) single point of a clean slab, with the search for lower states, in the DFT code (60 atoms): 33 s on one H200.", "HSE06+D3(BJ) states of a free atom in the DFT code (1 atoms): 20 s on 8 vCPUs (AMD EPYC).", "HSE06+D3(BJ) single point of a clean slab, for its band edges, in the DFT code (60 atoms): 12 s on one H200.", "HSE06+D3(BJ) single points, with the search for lower states, in the DFT code (61 atoms): 115 s on one H100."]}